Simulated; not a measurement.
{"material": "amorphous P₀.₉Tb₀.₁O₂.₄ on GaN", "family": "amorphous insulators on GaN and silicon carbide", "design": {"channel": "GaN", "host": "P", "guest": "Tb", "share": 0.1, "nitrogen": 0}, "what": "one periodic stack of amorphous P₀.₉Tb₀.₁O₂.₄ and GaN(0001), with two interfaces", "formula": "Ga120Tb3H18N120O86P29", "method": "Quenched from the melt with the learned potential PET-MAD, and partly relaxed in r²SCAN (our DFT code) with the channel's inner planes held. The barriers use this stack's line-up, HSE06 edges for the channel, and dielectric-dependent PBE0 edges for the vibrating glass. The channel is two mirrored halves, whose backs are capped with hydrogen and face each other across a gap.", "check_against_measurements": {"summary": "Barriers for holes were compared with 18 photoemission values from three groups, mostly of simple oxides on GaN. A change of insulator within one group's values was 0.63 eV off, against 1.03 eV for predicting no change, but among the metal oxides alone it was hardly better than predicting no change. Barriers for electrons failed the same check (1.6 eV off, no better than no change), and oxynitrides, the interface's own dipole and the other properties are unchecked.", "properties": {"barrier for holes": {"bar": "missed, with an error in a change of 0.63 eV, where 0.5 was allowed and predicting no change gives 1.03", "least_change_taken_as_resolved": "0.65 eV"}}, "failed": {"barrier for electrons": "an error in a change of 1.63 eV, against a bar of 0.50 and 1.60 for predicting no change"}}, "known_limit": "Against 12 measured cases on GaN and SiC, ten of this method's conduction edges were within about 0.8 eV, as often high as low. MgO's was about 3 eV too low, and that of an oxide of Al and Ti 1.5 eV too high. So a change in the barrier for electrons between insulators was no better than predicting none. Where our DFT code holds a lanthanide's 4f shell in the core, it uses pslibrary's PAW files with an added f projector. That projector was set by agreement with VASP, so a repeat in VASP isn't wholly independent.", "caveats": ["The learned potential treated Tb as Y. DFT has Tb with its 4f shell in the core, so the edges leave out any 4f levels.", "By our own rule, a cell is partly crystallised if its cations' strongest Bragg peak is over half a perfect crystal's. Glassy ones have 0.15 to 0.4 of it, and some lie between.", "The hybrid's gaps of these glasses can miss those of real films by about 2 eV either way. Silica's is 9.9 eV against a measured 8.9 (Afanas'ev and Stesmans, 2000), and MgO's barriers on GaN are 2.3 eV for holes and 0.1 for electrons, against a measured 1.2 and 2.8 (Supardan and colleagues, 2019)."], "quench_ps": 13.8, "partly_crystallised": false, "strongest_bragg_peak_of_the_cations": 0.329, "barriers_ev": {"electrons": 5.716, "holes": 0.301}, "r2scan_gap_at_one_k_point_ev": 0.137, "largest_force_left_ev_angstrom": 0.141, "structure_from_learned_potential": {"lattice_angstrom": [[9.567, 5.524, 0.0], [-9.567, 5.524, 0.0], [0.0, 0.0, 48.714]], "sites_fractional": [["Ga", 0.0034, 0.4988, 0.5734], ["Ga", 0.1736, 0.8312, 0.576], ["Ga", 0.9991, 0.9922, 0.5739], ["Ga", 0.1682, 0.3349, 0.5719], ["Ga", 0.3367, 0.6681, 0.5744], ["Ga", 0.3271, 0.1629, 0.5773], ["Ga", 0.501, 0.5058, 0.5773], ["Ga", 0.6666, 0.8308, 0.5744], ["Ga", 0.5012, 0.9981, 0.5737], ["Ga", 0.6705, 0.3289, 0.5754], ["Ga", 0.8279, 0.6522, 0.5777], ["Ga", 0.8405, 0.1657, 0.575], ["N", 0.1706, 0.6659, 0.5619], ["N", 0.3338, 0.0029, 0.5627], ["N", 0.1648, 0.1638, 0.5622], ["N", 0.3361, 0.5017, 0.5619], ["N", 0.5017, 0.8322, 0.5611], ["N", 0.499, 0.3327, 0.5664], ["N", 0.6704, 0.664, 0.5631], ["N", 0.8341, 0.996, 0.5626], ["N", 0.671, 0.163, 0.5629], ["N", 0.8349, 0.4956, 0.562], ["N", 0.9985, 0.8209, 0.5643], ["N", 0.9999, 0.3322, 0.561], ["Ga", 0.1676, 0.667, 0.522], ["Ga", 0.3329, 0.0005, 0.5225], ["Ga", 0.1668, 0.1659, 0.5221], ["Ga", 0.3345, 0.5012, 0.522], ["Ga", 0.5002, 0.8331, 0.5217], ["Ga", 0.4995, 0.3334, 0.5236], ["Ga", 0.6676, 0.666, 0.5228], ["Ga", 0.8331, 0.9994, 0.5222], ["Ga", 0.6676, 0.1663, 0.5224], ["Ga", 0.8337, 0.5002, 0.5222], ["Ga", 0.9994, 0.8301, 0.5231], ["Ga", 0.9994, 0.3332, 0.5214], ["N", 0.0, 0.5, 0.5095], ["N", 0.1667, 0.8333, 0.5095], ["N", 0.0, 0.0, 0.5095], ["N", 0.1667, 0.3333, 0.5095], ["N", 0.3333, 0.6667, 0.5095], ["N", 0.3333, 0.1667, 0.5095], ["N", 0.5, 0.5, 0.5095], ["N", 0.6667, 0.8333, 0.5095], ["N", 0.5, 0.0, 0.5095], ["N", 0.6667, 0.3333, 0.5095], ["N", 0.8333, 0.6667, 0.5095], ["N", 0.8333, 0.1667, 0.5095], ["Ga", 0.0, 0.5, 0.4693], ["Ga", 0.1667, 0.8333, 0.4693], ["Ga", 0.0, 0.0, 0.4693], ["Ga", 0.1667, 0.3333, 0.4693], ["Ga", 0.3333, 0.6667, 0.4693], ["Ga", 0.3333, 0.1667, 0.4693], ["Ga", 0.5, 0.5, 0.4693], ["Ga", 0.6667, 0.8333, 0.4693], ["Ga", 0.5, 0.0, 0.4693], ["Ga", 0.6667, 0.3333, 0.4693], ["Ga", 0.8333, 0.6667, 0.4693], ["Ga", 0.8333, 0.1667, 0.4693], ["N", 0.1667, 0.6667, 0.4562], ["N", 0.3333, 1.0, 0.4562], ["N", 0.1667, 0.1667, 0.4562], ["N", 0.3333, 0.5, 0.4562], ["N", 0.5, 0.8333, 0.4562], ["N", 0.5, 0.3333, 0.4562], ["N", 0.6667, 0.6667, 0.4562], ["N", 0.8333, 1.0, 0.4562], ["N", 0.6667, 0.1667, 0.4562], ["N", 0.8333, 0.5, 0.4562], ["N", 0.0, 0.8333, 0.4562], ["N", 1.0, 0.3333, 0.4562], ["Ga", 0.1667, 0.6667, 0.416], ["Ga", 0.3333, 1.0, 0.416], ["Ga", 0.1667, 0.1667, 0.416], ["Ga", 0.3333, 0.5, 0.416], ["Ga", 0.5, 0.8333, 0.416], ["Ga", 0.5, 0.3333, 0.416], ["Ga", 0.6667, 0.6667, 0.416], ["Ga", 0.8333, 1.0, 0.416], ["Ga", 0.6667, 0.1667, 0.416], ["Ga", 0.8333, 0.5, 0.416], ["Ga", 0.0, 0.8333, 0.416], ["Ga", 1.0, 0.3333, 0.416], ["N", 0.0, 0.5, 0.4029], ["N", 0.1667, 0.8333, 0.4029], ["N", 0.0, 0.0, 0.4029], ["N", 0.1667, 0.3333, 0.4029], ["N", 0.3333, 0.6667, 0.4029], ["N", 0.3333, 0.1667, 0.4029], ["N", 0.5, 0.5, 0.4029], ["N", 0.6667, 0.8333, 0.4029], ["N", 0.5, 0.0, 0.4029], ["N", 0.6667, 0.3333, 0.4029], ["N", 0.8333, 0.6667, 0.4029], ["N", 0.8333, 0.1667, 0.4029], ["Ga", 0.0, 0.5, 0.3627], ["Ga", 0.1667, 0.8333, 0.3627], ["Ga", 0.0, 0.0, 0.3627], ["Ga", 0.1667, 0.3333, 0.3627], ["Ga", 0.3333, 0.6667, 0.3627], ["Ga", 0.3333, 0.1667, 0.3627], ["Ga", 0.5, 0.5, 0.3627], ["Ga", 0.6667, 0.8333, 0.3627], ["Ga", 0.5, 0.0, 0.3627], ["Ga", 0.6667, 0.3333, 0.3627], ["Ga", 0.8333, 0.6667, 0.3627], ["Ga", 0.8333, 0.1667, 0.3627], ["N", 0.1667, 0.6667, 0.3496], ["N", 0.3333, 1.0, 0.3496], ["N", 0.1667, 0.1667, 0.3496], ["N", 0.3333, 0.5, 0.3496], ["N", 0.5, 0.8333, 0.3496], ["N", 0.5, 0.3333, 0.3496], ["N", 0.6667, 0.6667, 0.3496], ["N", 0.8333, 1.0, 0.3496], ["N", 0.6667, 0.1667, 0.3496], ["N", 0.8333, 0.5, 0.3496], ["N", 0.0, 0.8333, 0.3496], ["N", 1.0, 0.3333, 0.3496], ["H", 0.3333, 1.0, 0.3286], ["H", 0.1667, 0.1667, 0.3286], ["H", 0.3333, 0.5, 0.3286], ["H", 0.5, 0.8333, 0.3286], ["H", 0.6667, 0.6667, 0.3286], ["H", 0.6667, 0.1667, 0.3286], ["H", 0.8333, 0.5, 0.3286], ["H", 0.0, 0.8333, 0.3286], ["H", 1.0, 0.3333, 0.3286], ["Ga", 0.9999, 0.4999, 0.0009], ["Ga", 0.1647, 0.8328, 0.0009], ["Ga", 0.0042, 0.0055, 0.9987], ["Ga", 0.1649, 0.3294, 0.9998], ["Ga", 0.3302, 0.6658, 0.0007], ["Ga", 0.3277, 0.1676, 0.9989], ["Ga", 0.4983, 0.499, 0.0007], ["Ga", 0.6662, 0.8325, 0.0007], ["Ga", 0.5, 0.0014, 0.9997], ["Ga", 0.6646, 0.3296, 0.9996], ["Ga", 0.8304, 0.6669, 0.9999], ["Ga", 0.8314, 0.1659, 0.9997], ["N", 0.1651, 0.6665, 0.0147], ["N", 0.3326, 0.001, 0.012], ["N", 0.1656, 0.1666, 0.0149], ["N", 0.3316, 0.4998, 0.0126], ["N", 0.4986, 0.8334, 0.0123], ["N", 0.4994, 0.3322, 0.0122], ["N", 0.6651, 0.6659, 0.0143], ["N", 0.8332, 0.9999, 0.0121], ["N", 0.6656, 0.1656, 0.0141], ["N", 0.831, 0.4993, 0.0119], ["N", 0.9974, 0.8336, 0.0121], ["N", 0.9979, 0.3324, 0.0126], ["Ga", 0.1666, 0.6667, 0.0539], ["Ga", 0.3336, 0.0008, 0.0527], ["Ga", 0.1666, 0.1665, 0.0536], ["Ga", 0.3328, 0.4996, 0.0531], ["Ga", 0.5, 0.8336, 0.053], ["Ga", 0.4997, 0.3327, 0.0528], ["Ga", 0.6666, 0.6665, 0.0537], ["Ga", 0.8341, 0.0004, 0.0527], ["Ga", 0.6668, 0.1666, 0.0535], ["Ga", 0.8328, 0.4998, 0.0529], ["Ga", 0.9996, 0.8339, 0.0528], ["Ga", 1.0, 0.3329, 0.053], ["N", 0.0, 0.5, 0.0665], ["N", 0.1667, 0.8333, 0.0665], ["N", 0.0, 0.0, 0.0665], ["N", 0.1667, 0.3333, 0.0665], ["N", 0.3333, 0.6667, 0.0665], ["N", 0.3333, 0.1667, 0.0665], ["N", 0.5, 0.5, 0.0665], ["N", 0.6667, 0.8333, 0.0665], ["N", 0.5, 0.0, 0.0665], ["N", 0.6667, 0.3333, 0.0665], ["N", 0.8333, 0.6667, 0.0665], ["N", 0.8333, 0.1667, 0.0665], ["Ga", 0.0, 0.5, 0.1066], ["Ga", 0.1667, 0.8333, 0.1066], ["Ga", 0.0, 0.0, 0.1066], ["Ga", 0.1667, 0.3333, 0.1066], ["Ga", 0.3333, 0.6667, 0.1066], ["Ga", 0.3333, 0.1667, 0.1066], ["Ga", 0.5, 0.5, 0.1066], ["Ga", 0.6667, 0.8333, 0.1066], ["Ga", 0.5, 0.0, 0.1066], ["Ga", 0.6667, 0.3333, 0.1066], ["Ga", 0.8333, 0.6667, 0.1066], ["Ga", 0.8333, 0.1667, 0.1066], ["N", 0.1667, 0.6667, 0.1198], ["N", 0.3333, 1.0, 0.1198], ["N", 0.1667, 0.1667, 0.1198], ["N", 0.3333, 0.5, 0.1198], ["N", 0.5, 0.8333, 0.1198], ["N", 0.5, 0.3333, 0.1198], ["N", 0.6667, 0.6667, 0.1198], ["N", 0.8333, 1.0, 0.1198], ["N", 0.6667, 0.1667, 0.1198], ["N", 0.8333, 0.5, 0.1198], ["N", 0.0, 0.8333, 0.1198], ["N", 1.0, 0.3333, 0.1198], ["Ga", 0.1667, 0.6667, 0.1599], ["Ga", 0.3333, 1.0, 0.1599], ["Ga", 0.1667, 0.1667, 0.1599], ["Ga", 0.3333, 0.5, 0.1599], ["Ga", 0.5, 0.8333, 0.1599], ["Ga", 0.5, 0.3333, 0.1599], ["Ga", 0.6667, 0.6667, 0.1599], ["Ga", 0.8333, 1.0, 0.1599], ["Ga", 0.6667, 0.1667, 0.1599], ["Ga", 0.8333, 0.5, 0.1599], ["Ga", 0.0, 0.8333, 0.1599], ["Ga", 1.0, 0.3333, 0.1599], ["N", 0.0, 0.5, 0.1731], ["N", 0.1667, 0.8333, 0.1731], ["N", 0.0, 0.0, 0.1731], ["N", 0.1667, 0.3333, 0.1731], ["N", 0.3333, 0.6667, 0.1731], ["N", 0.3333, 0.1667, 0.1731], ["N", 0.5, 0.5, 0.1731], ["N", 0.6667, 0.8333, 0.1731], ["N", 0.5, 0.0, 0.1731], ["N", 0.6667, 0.3333, 0.1731], ["N", 0.8333, 0.6667, 0.1731], ["N", 0.8333, 0.1667, 0.1731], ["Ga", 0.0, 0.5, 0.2133], ["Ga", 0.1667, 0.8333, 0.2133], ["Ga", 0.0, 0.0, 0.2133], ["Ga", 0.1667, 0.3333, 0.2133], ["Ga", 0.3333, 0.6667, 0.2133], ["Ga", 0.3333, 0.1667, 0.2133], ["Ga", 0.5, 0.5, 0.2133], ["Ga", 0.6667, 0.8333, 0.2133], ["Ga", 0.5, 0.0, 0.2133], ["Ga", 0.6667, 0.3333, 0.2133], ["Ga", 0.8333, 0.6667, 0.2133], ["Ga", 0.8333, 0.1667, 0.2133], ["N", 0.1667, 0.6667, 0.2264], ["N", 0.3333, 1.0, 0.2264], ["N", 0.1667, 0.1667, 0.2264], ["N", 0.3333, 0.5, 0.2264], ["N", 0.5, 0.8333, 0.2264], ["N", 0.5, 0.3333, 0.2264], ["N", 0.6667, 0.6667, 0.2264], ["N", 0.8333, 1.0, 0.2264], ["N", 0.6667, 0.1667, 0.2264], ["N", 0.8333, 0.5, 0.2264], ["N", 0.0, 0.8333, 0.2264], ["N", 1.0, 0.3333, 0.2264], ["H", 0.3333, 1.0, 0.2473], ["H", 0.1667, 0.1667, 0.2473], ["H", 0.3333, 0.5, 0.2473], ["H", 0.5, 0.8333, 0.2473], ["H", 0.6667, 0.6667, 0.2473], ["H", 0.6667, 0.1667, 0.2473], ["H", 0.8333, 0.5, 0.2473], ["H", 0.0, 0.8333, 0.2473], ["H", 1.0, 0.3333, 0.2473], ["O", 0.1603, 0.3036, 0.963], ["P", 0.6657, 0.162, 0.952], ["O", 0.8896, 0.7656, 0.6568], ["O", 0.2127, 0.5475, 0.7574], ["O", 0.3806, 0.7183, 0.6139], ["O", 0.2716, 0.4372, 0.7977], ["O", 0.3783, 0.9413, 0.8304], ["O", 0.792, 0.6639, 0.9618], ["O", 0.0213, 0.7152, 0.8887], ["O", 0.7834, 0.6815, 0.8809], ["O", 0.4897, 0.3637, 0.7905], ["O", 0.0373, 0.0383, 0.9621], ["Tb", 0.4944, 0.8351, 0.8153], ["P", 0.1614, 0.6666, 0.9543], ["O", 0.3019, 0.1809, 0.9625], ["O", 0.9354, 0.8207, 0.7936], ["O", 0.2772, 0.9861, 0.9176], ["O", 0.4852, 0.0687, 0.8835], ["P", 0.5722, 0.2663, 0.6791], ["P", 0.5219, 0.318, 0.816], ["O", 0.0781, 0.3938, 0.8304], ["P", 0.3728, 0.6691, 0.7501], ["O", 0.1476, 0.0433, 0.7239], ["Tb", 0.4894, 0.9398, 0.6977], ["O", 0.118, 0.5563, 0.8753], ["O", 0.1363, 0.8301, 0.7474], ["P", 0.6967, 0.2638, 0.7293], ["P", 0.3265, 0.9783, 0.8907], ["P", 0.7482, 0.4443, 0.6317], ["O", 0.2608, 0.0173, 0.8653], ["O", 0.8815, 0.4779, 0.6492], ["O", 0.8418, 0.2142, 0.801], ["P", 0.0326, 0.504, 0.6419], ["O", 0.7318, 0.3552, 0.7528], ["O", 0.646, 0.8172, 0.6119], ["O", 0.0672, 0.6944, 0.8134], ["O", 0.647, 0.3045, 0.8217], ["O", 0.2969, 0.6706, 0.9628], ["O", 0.2738, 0.1389, 0.6157], ["P", 0.8031, 0.0811, 0.7311], ["O", 0.6407, 0.4402, 0.9039], ["O", 0.306, 0.9561, 0.7071], ["O", 0.8301, 0.2307, 0.724], ["O", 0.5263, 0.5322, 0.9628], ["P", 0.0414, 0.2612, 0.6272], ["O", 0.1676, 0.1825, 0.9196], ["O", 0.6664, 0.295, 0.9617], ["O", 0.1374, 0.9786, 0.6554], ["O", 0.0375, 0.5134, 0.6105], ["O", 0.7265, 0.9508, 0.8092], ["P", 0.6469, 0.5709, 0.8975], ["P", 0.9036, 0.6711, 0.8655], ["O", 0.0301, 0.5315, 0.9629], ["P", 0.4833, 0.5295, 0.8477], ["O", 0.5172, 0.7074, 0.6567], ["O", 0.0864, 0.1659, 0.6428], ["P", 0.3024, 0.0183, 0.8337], ["P", 0.2286, 0.4876, 0.8251], ["O", 0.6608, 0.7988, 0.9627], ["O", 0.5807, 0.1431, 0.6682], ["O", 0.7358, 0.1924, 0.8706], ["O", 0.9638, 0.9782, 0.6881], ["P", 0.3646, 0.8559, 0.6258], ["O", 0.4158, 0.5475, 0.7538], ["P", 0.0653, 0.1053, 0.7094], ["P", 0.5201, 0.6971, 0.6271], ["O", 0.1676, 0.3547, 0.6096], ["P", 0.2625, 0.4354, 0.7653], ["P", 0.1723, 0.9093, 0.7221], ["O", 0.6345, 0.3963, 0.6534], ["P", 0.1445, 0.6785, 0.891], ["O", 0.1406, 0.2369, 0.6949], ["O", 0.1618, 0.6646, 0.9222], ["O", 0.7182, 0.3239, 0.6117], ["O", 0.0559, 0.8179, 0.6973], ["O", 0.2255, 0.8255, 0.6125], ["O", 0.1434, 0.6121, 0.658], ["O", 0.2813, 0.8173, 0.8823], ["O", 0.7646, 0.0439, 0.7613], ["O", 0.95, 0.0895, 0.7302], ["O", 0.392, 0.73, 0.7221], ["P", 0.6583, 0.6651, 0.9537], ["O", 0.533, 0.0293, 0.9617], ["O", 0.3822, 0.1748, 0.8262], ["O", 0.6694, 0.1681, 0.9199], ["O", 0.1642, 0.96, 0.8178], ["O", 0.4364, 0.7713, 0.7729], ["O", 0.1567, 0.7965, 0.9632], ["O", 0.0161, 0.9676, 0.6111], ["O", 0.9563, 0.7923, 0.8454], ["O", 0.3187, 0.4511, 0.8469], ["O", 0.5263, 0.4186, 0.8421], ["P", 0.7292, 0.0693, 0.7929], ["O", 0.5486, 0.6584, 0.8312], ["O", 0.704, 0.9741, 0.7114], ["O", 0.5229, 0.5629, 0.8794], ["O", 0.4399, 0.2577, 0.6859], ["O", 0.7691, 0.5692, 0.614], ["O", 0.7982, 0.1622, 0.9618], ["O", 0.5816, 0.0428, 0.7922], ["O", 0.6232, 0.9467, 0.8922], ["O", 0.1902, 0.2959, 0.754], ["O", 0.0163, 0.3498, 0.6485], ["P", 0.1338, 0.0619, 0.6305], ["O", 0.6501, 0.6692, 0.9212], ["Tb", 0.8534, 0.3405, 0.8365], ["P", 0.0246, 0.8009, 0.8127], ["P", 0.6381, 0.0857, 0.8911], ["O", 0.4816, 0.5575, 0.6129], ["O", 0.6991, 0.3436, 0.7007], ["O", 0.8553, 0.5298, 0.8547], ["O", 0.5714, 0.1191, 0.7269], ["P", 0.1669, 0.1756, 0.9497], ["O", 0.3772, 0.8647, 0.6557], ["P", 0.9963, 0.8691, 0.6745], ["O", 0.9082, 0.1704, 0.6111], ["O", 0.4862, 0.9815, 0.6111], ["O", 0.2903, 0.6411, 0.8242]]}, "structure_after_r2scan": {"lattice_angstrom": [[9.567, 5.524, 0.0], [-9.567, 5.524, 0.0], [0.0, 0.0, 48.714]], "sites_fractional": [["Ga", 0.0025, 0.5004, 0.5739], ["Ga", 0.1742, 0.8326, 0.5769], ["Ga", 0.9995, 0.9946, 0.5745], ["Ga", 0.1684, 0.3372, 0.5722], ["Ga", 0.3367, 0.6695, 0.5757], ["Ga", 0.3268, 0.1644, 0.578], ["Ga", 0.5012, 0.5076, 0.5773], ["Ga", 0.6666, 0.8318, 0.5753], ["Ga", 0.5016, 0.9996, 0.5747], ["Ga", 0.6699, 0.3311, 0.5757], ["Ga", 0.8297, 0.6556, 0.5774], ["Ga", 0.8408, 0.1677, 0.5756], ["N", 0.1709, 0.6673, 0.5624], ["N", 0.3343, 0.0045, 0.563], ["N", 0.1652, 0.166, 0.5624], ["N", 0.3359, 0.5039, 0.562], ["N", 0.5015, 0.8333, 0.5616], ["N", 0.4982, 0.3339, 0.5662], ["N", 0.6709, 0.666, 0.5629], ["N", 0.8341, 0.9976, 0.5629], ["N", 0.6711, 0.1648, 0.5633], ["N", 0.8346, 0.4968, 0.5618], ["N", 0.0007, 0.8244, 0.5644], ["N", 0.9998, 0.334, 0.5611], ["Ga", 0.1679, 0.6672, 0.5225], ["Ga", 0.3331, 0.0008, 0.5229], ["Ga", 0.1669, 0.1663, 0.5223], ["Ga", 0.3345, 0.5017, 0.5222], ["Ga", 0.5001, 0.8331, 0.5222], ["Ga", 0.4991, 0.3334, 0.5238], ["Ga", 0.6676, 0.6665, 0.5229], ["Ga", 0.833, 0.9995, 0.5226], ["Ga", 0.6675, 0.1664, 0.5228], ["Ga", 0.8337, 0.5002, 0.5223], ["Ga", 0.9998, 0.8306, 0.5234], ["Ga", 0.9993, 0.3335, 0.5217], ["N", 0.0, 0.5, 0.5095], ["N", 0.1667, 0.8333, 0.5095], ["N", 0.0, 0.0, 0.5095], ["N", 0.1667, 0.3333, 0.5095], ["N", 0.3333, 0.6667, 0.5095], ["N", 0.3333, 0.1667, 0.5095], ["N", 0.5, 0.5, 0.5095], ["N", 0.6667, 0.8333, 0.5095], ["N", 0.5, 0.0, 0.5095], ["N", 0.6667, 0.3333, 0.5095], ["N", 0.8333, 0.6667, 0.5095], ["N", 0.8333, 0.1667, 0.5095], ["Ga", 0.0, 0.5, 0.4693], ["Ga", 0.1667, 0.8333, 0.4693], ["Ga", 0.0, 0.0, 0.4693], ["Ga", 0.1667, 0.3333, 0.4693], ["Ga", 0.3333, 0.6667, 0.4693], ["Ga", 0.3333, 0.1667, 0.4693], ["Ga", 0.5, 0.5, 0.4693], ["Ga", 0.6667, 0.8333, 0.4693], ["Ga", 0.5, 0.0, 0.4693], ["Ga", 0.6667, 0.3333, 0.4693], ["Ga", 0.8333, 0.6667, 0.4693], ["Ga", 0.8333, 0.1667, 0.4693], ["N", 0.1667, 0.6667, 0.4562], ["N", 0.3333, 1.0, 0.4562], ["N", 0.1667, 0.1667, 0.4562], ["N", 0.3333, 0.5, 0.4562], ["N", 0.5, 0.8333, 0.4562], ["N", 0.5, 0.3333, 0.4562], ["N", 0.6667, 0.6667, 0.4562], ["N", 0.8333, 1.0, 0.4562], ["N", 0.6667, 0.1667, 0.4562], ["N", 0.8333, 0.5, 0.4562], ["N", 0.0, 0.8333, 0.4562], ["N", 1.0, 0.3333, 0.4562], ["Ga", 0.1667, 0.6667, 0.416], ["Ga", 0.3333, 1.0, 0.416], ["Ga", 0.1667, 0.1667, 0.416], ["Ga", 0.3333, 0.5, 0.416], ["Ga", 0.5, 0.8333, 0.416], ["Ga", 0.5, 0.3333, 0.416], ["Ga", 0.6667, 0.6667, 0.416], ["Ga", 0.8333, 1.0, 0.416], ["Ga", 0.6667, 0.1667, 0.416], ["Ga", 0.8333, 0.5, 0.416], ["Ga", 0.0, 0.8333, 0.416], ["Ga", 1.0, 0.3333, 0.416], ["N", 0.0, 0.5, 0.4029], ["N", 0.1667, 0.8333, 0.4029], ["N", 0.0, 0.0, 0.4029], ["N", 0.1667, 0.3333, 0.4029], ["N", 0.3333, 0.6667, 0.4029], ["N", 0.3333, 0.1667, 0.4029], ["N", 0.5, 0.5, 0.4029], ["N", 0.6667, 0.8333, 0.4029], ["N", 0.5, 0.0, 0.4029], ["N", 0.6667, 0.3333, 0.4029], ["N", 0.8333, 0.6667, 0.4029], ["N", 0.8333, 0.1667, 0.4029], ["Ga", 0.0, 0.5, 0.3627], ["Ga", 0.1667, 0.8333, 0.3627], ["Ga", 0.0, 0.0, 0.3627], ["Ga", 0.1667, 0.3333, 0.3627], ["Ga", 0.3333, 0.6667, 0.3627], ["Ga", 0.3333, 0.1667, 0.3627], ["Ga", 0.5, 0.5, 0.3627], ["Ga", 0.6667, 0.8333, 0.3627], ["Ga", 0.5, 0.0, 0.3627], ["Ga", 0.6667, 0.3333, 0.3627], ["Ga", 0.8333, 0.6667, 0.3627], ["Ga", 0.8333, 0.1667, 0.3627], ["N", 0.1667, 0.6667, 0.3496], ["N", 0.3333, 1.0, 0.3496], ["N", 0.1667, 0.1667, 0.3496], ["N", 0.3333, 0.5, 0.3496], ["N", 0.5, 0.8333, 0.3496], ["N", 0.5, 0.3333, 0.3496], ["N", 0.6667, 0.6667, 0.3496], ["N", 0.8333, 1.0, 0.3496], ["N", 0.6667, 0.1667, 0.3496], ["N", 0.8333, 0.5, 0.3496], ["N", 0.0, 0.8333, 0.3496], ["N", 1.0, 0.3333, 0.3496], ["H", 0.3333, 1.0, 0.3286], ["H", 0.1667, 0.1667, 0.3286], ["H", 0.3333, 0.5, 0.3286], ["H", 0.5, 0.8333, 0.3286], ["H", 0.6667, 0.6667, 0.3286], ["H", 0.6667, 0.1667, 0.3286], ["H", 0.8333, 0.5, 0.3286], ["H", 0.0, 0.8333, 0.3286], ["H", 1.0, 0.3333, 0.3286], ["Ga", 0.0002, 0.501, 0.0006], ["Ga", 0.1642, 0.8337, 0.0009], ["Ga", 0.0038, 0.0057, 0.9992], ["Ga", 0.1653, 0.3293, 0.9993], ["Ga", 0.3292, 0.6677, 0.9998], ["Ga", 0.3283, 0.1679, 0.9994], ["Ga", 0.4989, 0.5008, 0.0005], ["Ga", 0.6658, 0.8331, 0.0008], ["Ga", 0.5021, 0.0035, 0.0002], ["Ga", 0.6645, 0.3312, 0.0004], ["Ga", 0.8302, 0.6682, 0.9998], ["Ga", 0.8322, 0.1684, 0.9998], ["N", 0.1652, 0.6675, 0.0146], ["N", 0.3331, 0.0012, 0.0122], ["N", 0.1659, 0.1675, 0.0152], ["N", 0.3314, 0.5015, 0.0121], ["N", 0.4978, 0.8335, 0.0123], ["N", 0.4989, 0.3339, 0.0126], ["N", 0.6654, 0.6668, 0.0145], ["N", 0.8329, 0.0014, 0.0122], ["N", 0.667, 0.1678, 0.0148], ["N", 0.832, 0.5013, 0.0121], ["N", 0.9971, 0.8341, 0.0125], ["N", 0.9996, 0.3342, 0.0125], ["Ga", 0.1667, 0.6668, 0.0537], ["Ga", 0.3335, 0.0007, 0.0527], ["Ga", 0.1666, 0.1668, 0.0537], ["Ga", 0.3327, 0.4999, 0.0526], ["Ga", 0.4995, 0.8333, 0.0529], ["Ga", 0.4995, 0.3331, 0.0528], ["Ga", 0.6666, 0.6665, 0.0537], ["Ga", 0.8339, 0.0006, 0.0527], ["Ga", 0.667, 0.1668, 0.0538], ["Ga", 0.8332, 0.5004, 0.0528], ["Ga", 0.9994, 0.8337, 0.0528], ["Ga", 0.0002, 0.3332, 0.0528], ["N", 0.0, 0.5, 0.0665], ["N", 0.1667, 0.8333, 0.0665], ["N", 0.0, 0.0, 0.0665], ["N", 0.1667, 0.3333, 0.0665], ["N", 0.3333, 0.6667, 0.0665], ["N", 0.3333, 0.1667, 0.0665], ["N", 0.5, 0.5, 0.0665], ["N", 0.6667, 0.8333, 0.0665], ["N", 0.5, 0.0, 0.0665], ["N", 0.6667, 0.3333, 0.0665], ["N", 0.8333, 0.6667, 0.0665], ["N", 0.8333, 0.1667, 0.0665], ["Ga", 0.0, 0.5, 0.1066], ["Ga", 0.1667, 0.8333, 0.1066], ["Ga", 0.0, 0.0, 0.1066], ["Ga", 0.1667, 0.3333, 0.1066], ["Ga", 0.3333, 0.6667, 0.1066], ["Ga", 0.3333, 0.1667, 0.1066], ["Ga", 0.5, 0.5, 0.1066], ["Ga", 0.6667, 0.8333, 0.1066], ["Ga", 0.5, 0.0, 0.1066], ["Ga", 0.6667, 0.3333, 0.1066], ["Ga", 0.8333, 0.6667, 0.1066], ["Ga", 0.8333, 0.1667, 0.1066], ["N", 0.1667, 0.6667, 0.1198], ["N", 0.3333, 1.0, 0.1198], ["N", 0.1667, 0.1667, 0.1198], ["N", 0.3333, 0.5, 0.1198], ["N", 0.5, 0.8333, 0.1198], ["N", 0.5, 0.3333, 0.1198], ["N", 0.6667, 0.6667, 0.1198], ["N", 0.8333, 1.0, 0.1198], ["N", 0.6667, 0.1667, 0.1198], ["N", 0.8333, 0.5, 0.1198], ["N", 0.0, 0.8333, 0.1198], ["N", 1.0, 0.3333, 0.1198], ["Ga", 0.1667, 0.6667, 0.1599], ["Ga", 0.3333, 1.0, 0.1599], ["Ga", 0.1667, 0.1667, 0.1599], ["Ga", 0.3333, 0.5, 0.1599], ["Ga", 0.5, 0.8333, 0.1599], ["Ga", 0.5, 0.3333, 0.1599], ["Ga", 0.6667, 0.6667, 0.1599], ["Ga", 0.8333, 1.0, 0.1599], ["Ga", 0.6667, 0.1667, 0.1599], ["Ga", 0.8333, 0.5, 0.1599], ["Ga", 0.0, 0.8333, 0.1599], ["Ga", 1.0, 0.3333, 0.1599], ["N", 0.0, 0.5, 0.1731], ["N", 0.1667, 0.8333, 0.1731], ["N", 0.0, 0.0, 0.1731], ["N", 0.1667, 0.3333, 0.1731], ["N", 0.3333, 0.6667, 0.1731], ["N", 0.3333, 0.1667, 0.1731], ["N", 0.5, 0.5, 0.1731], ["N", 0.6667, 0.8333, 0.1731], ["N", 0.5, 0.0, 0.1731], ["N", 0.6667, 0.3333, 0.1731], ["N", 0.8333, 0.6667, 0.1731], ["N", 0.8333, 0.1667, 0.1731], ["Ga", 0.0, 0.5, 0.2133], ["Ga", 0.1667, 0.8333, 0.2133], ["Ga", 0.0, 0.0, 0.2133], ["Ga", 0.1667, 0.3333, 0.2133], ["Ga", 0.3333, 0.6667, 0.2133], ["Ga", 0.3333, 0.1667, 0.2133], ["Ga", 0.5, 0.5, 0.2133], ["Ga", 0.6667, 0.8333, 0.2133], ["Ga", 0.5, 0.0, 0.2133], ["Ga", 0.6667, 0.3333, 0.2133], ["Ga", 0.8333, 0.6667, 0.2133], ["Ga", 0.8333, 0.1667, 0.2133], ["N", 0.1667, 0.6667, 0.2264], ["N", 0.3333, 1.0, 0.2264], ["N", 0.1667, 0.1667, 0.2264], ["N", 0.3333, 0.5, 0.2264], ["N", 0.5, 0.8333, 0.2264], ["N", 0.5, 0.3333, 0.2264], ["N", 0.6667, 0.6667, 0.2264], ["N", 0.8333, 1.0, 0.2264], ["N", 0.6667, 0.1667, 0.2264], ["N", 0.8333, 0.5, 0.2264], ["N", 0.0, 0.8333, 0.2264], ["N", 1.0, 0.3333, 0.2264], ["H", 0.3333, 1.0, 0.2473], ["H", 0.1667, 0.1667, 0.2473], ["H", 0.3333, 0.5, 0.2473], ["H", 0.5, 0.8333, 0.2473], ["H", 0.6667, 0.6667, 0.2473], ["H", 0.6667, 0.1667, 0.2473], ["H", 0.8333, 0.5, 0.2473], ["H", 0.0, 0.8333, 0.2473], ["H", 1.0, 0.3333, 0.2473], ["O", 0.1609, 0.2988, 0.9628], ["P", 0.6693, 0.1708, 0.9527], ["O", 0.8867, 0.7689, 0.6557], ["O", 0.1901, 0.5928, 0.759], ["O", 0.3799, 0.7208, 0.6151], ["O", 0.2739, 0.4737, 0.7934], ["O", 0.4161, 0.0231, 0.8313], ["O", 0.7919, 0.6674, 0.9618], ["O", 0.0349, 0.755, 0.8884], ["O", 0.7986, 0.7264, 0.8815], ["O", 0.4754, 0.3437, 0.7952], ["O", 0.0367, 0.0344, 0.9628], ["Tb", 0.4855, 0.8847, 0.8105], ["P", 0.1559, 0.6693, 0.9533], ["O", 0.3013, 0.1756, 0.9631], ["O", 0.0059, 0.9374, 0.7981], ["O", 0.3445, 0.9722, 0.9228], ["O", 0.5208, 0.0158, 0.8834], ["P", 0.556, 0.304, 0.6786], ["P", 0.5471, 0.3621, 0.8211], ["O", 0.0963, 0.4235, 0.8306], ["P", 0.3454, 0.7024, 0.747], ["O", 0.0765, 0.0243, 0.7298], ["Tb", 0.4619, 0.9842, 0.701], ["O", 0.0807, 0.5573, 0.8752], ["O", 0.1196, 0.832, 0.7483], ["P", 0.6811, 0.3094, 0.7288], ["P", 0.3705, 0.9694, 0.8938], ["P", 0.7453, 0.4553, 0.6314], ["O", 0.318, 0.0521, 0.8755], ["O", 0.8707, 0.475, 0.6501], ["O", 0.8426, 0.2612, 0.8054], ["P", 0.0245, 0.5087, 0.6426], ["O", 0.7283, 0.4094, 0.751], ["O", 0.6458, 0.8164, 0.6126], ["O", 0.1317, 0.8087, 0.8202], ["O", 0.6772, 0.3581, 0.8264], ["O", 0.2931, 0.6767, 0.962], ["O", 0.2732, 0.1446, 0.6163], ["P", 0.7837, 0.1182, 0.7328], ["O", 0.6524, 0.4694, 0.8968], ["O", 0.2787, 0.0024, 0.7104], ["O", 0.803, 0.2616, 0.7231], ["O", 0.5275, 0.5344, 0.9628], ["P", 0.0418, 0.27, 0.6275], ["O", 0.1681, 0.1694, 0.9198], ["O", 0.6619, 0.2988, 0.963], ["O", 0.1332, 0.9863, 0.6562], ["O", 0.028, 0.517, 0.6112], ["O", 0.7188, 0.9972, 0.8099], ["P", 0.6577, 0.6023, 0.8941], ["P", 0.9215, 0.7285, 0.8644], ["O", 0.0289, 0.5316, 0.9627], ["P", 0.5084, 0.5939, 0.8445], ["O", 0.5171, 0.6999, 0.6573], ["O", 0.0885, 0.1766, 0.6432], ["P", 0.3469, 0.0944, 0.8437], ["P", 0.2412, 0.5221, 0.8221], ["O", 0.6587, 0.7994, 0.9633], ["O", 0.5523, 0.1718, 0.6692], ["O", 0.7592, 0.2189, 0.8736], ["O", 0.9445, 0.9808, 0.686], ["P", 0.3662, 0.8602, 0.6269], ["O", 0.3739, 0.5701, 0.7464], ["P", 0.037, 0.106, 0.7087], ["P", 0.5198, 0.6952, 0.6278], ["O", 0.1664, 0.3638, 0.6095], ["P", 0.2288, 0.4696, 0.7622], ["P", 0.1419, 0.9215, 0.725], ["O", 0.6289, 0.4237, 0.6514], ["P", 0.1334, 0.6889, 0.89], ["O", 0.1443, 0.2305, 0.6955], ["O", 0.149, 0.6686, 0.9213], ["O", 0.7089, 0.3302, 0.6123], ["O", 0.0391, 0.8262, 0.6986], ["O", 0.2273, 0.8306, 0.6133], ["O", 0.1327, 0.6192, 0.6587], ["O", 0.2825, 0.8099, 0.8811], ["O", 0.8077, 0.1173, 0.7637], ["O", 0.916, 0.1173, 0.7217], ["O", 0.3484, 0.7624, 0.7195], ["P", 0.6581, 0.668, 0.9532], ["O", 0.5442, 0.0339, 0.9631], ["O", 0.4351, 0.2562, 0.8449], ["O", 0.6665, 0.1807, 0.921], ["O", 0.2043, 0.0603, 0.8318], ["O", 0.4338, 0.8043, 0.7684], ["O", 0.1461, 0.7948, 0.9635], ["O", 0.0151, 0.9767, 0.6117], ["O", 0.9759, 0.8648, 0.8487], ["O", 0.3458, 0.4945, 0.8419], ["O", 0.5814, 0.5125, 0.8355], ["P", 0.7371, 0.1224, 0.7935], ["O", 0.5599, 0.7322, 0.832], ["O", 0.6574, 0.9981, 0.7205], ["O", 0.5375, 0.6077, 0.8771], ["O", 0.4302, 0.31, 0.6842], ["O", 0.7804, 0.583, 0.6135], ["O", 0.8062, 0.1792, 0.9623], ["O", 0.5924, 0.0949, 0.7866], ["O", 0.7293, 0.0029, 0.9014], ["O", 0.1328, 0.3314, 0.7521], ["O", 0.0161, 0.3573, 0.6491], ["P", 0.1332, 0.0698, 0.6312], ["O", 0.6493, 0.6762, 0.9212], ["Tb", 0.8796, 0.3875, 0.8424], ["P", 0.0779, 0.9065, 0.8194], ["P", 0.6857, 0.1028, 0.8941], ["O", 0.4792, 0.5572, 0.6125], ["O", 0.6853, 0.3828, 0.6992], ["O", 0.8801, 0.5967, 0.8501], ["O", 0.5464, 0.1717, 0.7278], ["P", 0.1667, 0.1692, 0.9497], ["O", 0.3783, 0.8732, 0.6567], ["P", 0.9856, 0.8741, 0.6743], ["O", 0.9072, 0.1779, 0.6118], ["O", 0.4889, 0.9847, 0.6119], ["O", 0.293, 0.6743, 0.8217]]}, "definitions": "The barrier for holes is the channel's valence edge less the insulator's, and that for electrons is the insulator's conduction edge less the channel's. By our own rule, the glass's valence edge passes over one filled level for every 20 anions, which in oxides usually puts it 0.2 to 0.7 eV under the highest, and with nitrogen can put it further. Its conduction edge passes over up to as many empty levels that are spread over fewer than ten atoms.", "run_times": ["r²SCAN and HSE06 on the channel's crystal in our DFT code (4 atoms): 11 s on 16 vCPUs (Intel Xeon).", "melt, quench and vibrations of the glass with PET-MAD, 6 runs (109 atoms): 828 to 916 s each on 4 vCPUs (Intel Xeon).", "r²SCAN relaxation of the glass in our DFT code, 6 runs (109 atoms): 423 to 2,492 s each on 16 vCPUs (Intel Xeon).", "levels of the glass in our DFT code, once with HSE06 and twice with dielectric-dependent PBE0, 6 runs (109 atoms): 399 to 533 s each on 16 vCPUs (Intel Xeon).", "melt and quench of the insulator on the channel with PET-MAD, 10 runs (286 atoms): 1,171 to 1,795 s each on 16 vCPUs (AMD EPYC).", "r²SCAN relaxation of the stack in our DFT code, 10 runs (376 atoms): 745 to 2,177 s each on 16 vCPUs (Intel Xeon)."]}